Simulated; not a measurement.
{"formula": "KAs2", "space_group": "C2/m", "property": "refractive index and optical absorption", "method": {"name": "r²SCAN+rVV10 by independent particles, moved to HSE06's gap, without excitons, local fields, phonons or spin–orbit coupling", "program": "dft", "known_error": "In our tests on 54 crystals with direct gaps over 1.2 eV, it missed the refractive index measured below the gap by 3% on average, while Abbe numbers were about a quarter too high, and absorption near the edge was often only half the measured."}, "notes": ["The onsets share the error of HSE06's gap. In our tests on 150 semiconductors to which it gave 1 to 4 eV, HSE06 missed the measured gap by 0.3 eV on average, and was up to about 1 eV too narrow in ionic ones.", "Coordinates of k are in the reciprocal axes of the conventional cell."], "caution": "Some of these results are doubtful; see the notes after them.", "values": {"refractive_index_at_long_wavelengths": 2.82, "electronic_permittivity": 7.93, "refractive_index_at_589_nm": 3.42, "refractive_index_at_589_nm_by_polarisation": {"perpendicular to the bc plane": 2.77, "along b": 3.68, "along c": 3.73}, "birefringence_at_long_wavelengths": 0.651, "birefringence_at_589_nm": 0.959, "abbe_number": null, "onset_of_direct_absorption_at_1_per_μm_eV": 1.66, "onset_above_band_gap_eV": 0.56, "onset_of_direct_absorption_at_10_per_μm_eV": 2.33, "direct_absorption_at_589_nm_per_μm": 5.7, "efficiency_of_an_ideal_solar_cell_0.5_μm_thick_by_direct_absorption_percent": 22.5}, "structure": {"cell": {"a": 12.946, "b": 3.631, "c": 8.913, "beta": 125.53}, "sites": [["K", "4i", 0.1894, 0, 0.1828], ["As", "4i", 0.0682, 0, 0.4447], ["As", "4i", 0.4694, 0, 0.2203]], "relaxed_in": "r²SCAN+rVV10", "starting_structure": "a calculated one from the Alexandria database"}, "ground_state": {"method": "r²SCAN+rVV10", "program": "dft", "energy_above_hull_meV_per_atom": 19, "magnetic_order": "none"}, "notes_on_the_results": {"notes": ["Every transition is moved up by 0.34 eV, which makes the least direct gap 1.19 eV, as in HSE06. The band gap in HSE06 is 1.10 eV, and without phonons nothing is absorbed between the two.", "The transition across r²SCAN+rVV10's least direct gap, at the zone-boundary point k = (0, 0, 0.5), is weak: its Kane energy 2|p|²/m is 0.73 eV, as a mean over polarisations. The first transition at that point whose mean Kane energy is 1 eV or more lies 1.36 eV higher.", "Direct absorption that is under 1 per μm, but can still matter in a thick piece, begins at the least direct gap of 1.19 eV.", "Some polarisation reaches 1 per μm at 1.22 eV, and at 1.74 eV all of them do, a spread of 0.52 eV. The first polarisation lies at 17° from a and the last along b, 90° apart.", "Up to 8 eV, the mean ε₂, smoothed by 0.1 eV, has peaks of 8.2 at 2.7 eV, 11 at 4.0 eV and 9.2 at 6.2 eV.", "Light of 589 nm lies above the direct gap, so the index there is the real part of a complex one, which we haven't tested and which can change fast with the wavelength. The mean index rises by 0.3588 from 656 to 486 nm, for an Abbe number of 6.8, which doesn't count, since the crystal absorbs at or near those wavelengths.", "Sunlight (AM1.5G) offers 44.2 mA/cm² above the band gap of 1.10 eV, of which a film 500 nm thick on a mirror, with no reflection at its front, absorbs 30.5 by direct transitions. With only the radiative loss of a perfect absorber with that gap, a film's efficiency would be 22.5%.", "The remaining notes are on the crystal's structure and ground state.", "At its size, the gap in r²SCAN+rVV10 is typically 20 to 40% too narrow, by our tests, and can be under half the real one."]}, "run_times": {"this_property": ["HSE06 single point with band energies (6 atoms, 108 k-points, bands at 4 k-points): 34 s on 16 vCPUs (Intel Xeon).", "r²SCAN+rVV10 single point with independent-particle optics (6 atoms, 200 k-points, 100-point k-mesh for the optics, 70 bands, k·p interpolation between the k-points): 55 s on 4 vCPUs (Intel Xeon).", "r²SCAN+rVV10 single point with independent-particle optics (6 atoms, 200 k-points, 1 k-point for the optics, 11 empty bands): 39 s on 4 vCPUs (Intel Xeon).", "Together these used 15 vCPU-minutes."]}}